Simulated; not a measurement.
{"formula": "Cu2MgGeTe4", "space_group": "I-42m", "property": "doping limits", "method": {"name": "r²SCAN+rVV10 supercells of the charged native defects, at one k-point, corrected for their size, and set against HSE06's band edges", "program": "VASP 6.6.1, with our DFT code for the band edges and the permittivity, and pydefect 0.10.1 for the correction", "known_error": "Where two crystals' limits differed by 0.75 eV or more, the one with the lower value had reached the higher measured carrier density in 26 of 26 p-type pairs, mostly against three oxides, and 36 of 47 n-type ones, and in wide gaps the limits can be too hopeful by 0.7 eV or more."}, "notes": ["The limits are from vacancies of Cu, Mg, Ge and Te; interstitial Cu, Mg, Ge and Te; the antisites Te on Cu, Te on Mg, Te on Ge, Cu on Te, Mg on Te, Mg on Cu, Ge on Cu, Ge on Mg, Cu on Mg, Cu on Ge, Mg on Ge and Ge on Te. Net charges are in brackets, with any spin. With its electrons paired, each is taken at its usual charges, or, if it has none, at growing charges of both signs, up to one that is too great for it, and beyond 4 only as far as its ions' full charges lead. Unpaired electrons are tried where one of those states has a level for them. A listed state needn't be the defect's stable one anywhere in the gap, and at a high charge may include carriers that the host traps beside it. The supercell has 48 atoms, and its images lie 11.4 Å apart. There, at one mean-value k-point, away from Γ, VASP relaxed 76 defect structures with PBEsol, and then, with r²SCAN+rVV10, each defect's best at each charge that it held. A relaxation stops, often at its first step in the second functional, once it is predicted to gain under 4 meV more in the first or 8 meV in the second, and that gain is counted. One that runs out of steps may have up to 50 meV left. The size correction (after Kumagai and Oba) uses a static permittivity of 11.1 to 12.3 by axis, from our DFT code's perturbation theory with r²SCAN. That functional gives this crystal a direct gap of only 0.43 eV, so the permittivity is a rough one, from a coarse k-mesh that avoids the points of high symmetry.", "A limit is the Fermi level at which the first of these native defects costs nothing, and says nothing of whether a dopant dissolves or is shallow.", "The remaining notes are on the crystal's structure and ground state.", "The ground state's two gaps alone don't show whether spin–orbit coupling has inverted the bands.", "r²SCAN+rVV10 puts Cu's and Ag's filled d levels too high, so such a compound's gap is typically 0.6 to 1.1 eV too narrow, and can close.", "With spin–orbit coupling a gap in r²SCAN+rVV10 is usually too narrow, unless the bands are inverted, so it needn't be nearer the real one than the gap without."], "values": {"host_band_gap_eV": 0.88, "p_type_limit_above_valence_band_eV": -0.1, "n_type_limit_below_conduction_band_eV": 0.46, "growth_for_these_limits": "the best for each doping"}, "structure": {"cell": {"a": 6.142, "c": 11.887}, "sites": [["Cu", "4d", 0, 0.5, 0.25], ["Mg", "2a", 0, 0, 0], ["Ge", "2b", 0, 0, 0.5], ["Te", "8i", 0.2379, 0.2379, 0.3636]], "relaxed_in": "r²SCAN+rVV10", "starting_structure": "a calculated one from the Alexandria database"}, "ground_state": {"method": "r²SCAN+rVV10", "program": "our DFT code", "energy_above_hull_meV_per_atom": 31, "magnetic_order": "none"}, "notes_on_the_results": {"notes": ["Aligned by the mean electrostatic potential, HSE06's valence-band top lies 0.41 eV below r²SCAN+rVV10's, and its conduction-band bottom 0.10 eV above r²SCAN+rVV10's, whose gap is 0.36 eV with the supercell's settings. These values leave out spin–orbit coupling, which narrows the ground state's gap by 0.15 eV. The chemical potentials are bounded by the crystal's competing phases, calculated in our DFT code with r²SCAN+rVV10 at 0 K. Any lower form of its own formula is ignored. These energies put the crystal 31 meV per atom above its competing phases of other formulas, so it is taken as level with them, which narrows the chemical potentials' range or fixes them.", "p-type limit: −0.10 eV, counted from the valence-band top into the gap, and so inside the band. Only with the Fermi level there would Mg on Cu (+) and Ge on Mg (2+) cost nothing. By HSE06's edges that is too near the edge to tell whether p-type doping is hindered. This is with chemical potentials, counted from the elements at 0 K, of −0.18 eV for Cu, −1.97 eV for Mg, −0.05 eV for Ge and −0.09 eV for Te, in equilibrium with solid GeTe from Alexandria, solid MgTe from the Materials Project, solid Cu₃GeTe₄ (structure by analogy) and solid MgTe₂ from the Materials Project. The limit depends on how stable solid GeTe and solid Cu₃GeTe₄ really are, for which only a predicted structure was used.", "In that growth, with the Fermi level at the valence-band top, the formation energies, in the order in which the donors would pin it, are 0.10 eV for Mg on Cu (+), 0.20 eV for Ge on Mg (2+), 0.32 eV for Ge on Mg (+, spin 1/2), 1.13 eV for Ge on Cu (3+), 0.91 eV for Ge on Cu (2+, spin 1/2), 1.40 eV for interstitial Mg (2+), 0.73 eV for interstitial Cu (+), 2.32 eV for Te on Cu (3+), 1.72 eV for interstitial Ge (2+), 2.02 eV for Te on Mg (2+), 1.03 eV for Ge on Cu (+), 1.09 eV for Te on Mg (+, spin 1/2), 3.02 eV for Mg on Te (2+), 1.54 eV for Te on Cu (+), 1.84 eV for interstitial Mg (+, spin 1/2), 2.06 eV for interstitial Ge (+, spin 1/2), 3.31 eV for Cu on Te (+) and 3.34 eV for Mg on Te (+, spin 1/2). Where a defect costs more at a greater charge, by these energies it never takes that charge with the Fermi level in the gap. Mg on Cu (+) has 4 Te at 2.74 Å, where Cu had 4 Te at 2.56 Å.", "n-type limit: 0.46 eV, counted from the conduction-band bottom into the gap. With the Fermi level there, Cu on Mg (−) costs nothing. This is in the same growth. The limit depends on how stable solid GeTe and solid Cu₃GeTe₄ really are, for which only a predicted structure was used.", "In that growth, with the Fermi level at the conduction-band bottom, the formation energies, in the order in which the acceptors would pin it, are −0.46 eV for Cu on Mg (−), −0.34 eV for the Cu vacancy (−), −0.20 eV for the Mg vacancy (2−), 0.33 eV for Mg on Ge (2−), 0.56 eV for Cu on Ge (2−, spin 1/2), 0.99 eV for Cu on Ge (3−), 1.80 eV for the Ge vacancy (3−, spin 1/2), 2.71 eV for the Ge vacancy (4−), 0.88 eV for Mg on Ge (−, spin 1/2), 1.78 eV for Ge on Te (2−), 1.89 eV for the Ge vacancy (2−, spin 1), 3.08 eV for Cu on Te (3−), 3.67 eV for interstitial Te (3−, spin 1/2), 2.82 eV for Cu on Te (2−, spin 1/2), 3.10 eV for interstitial Te (2−), 1.69 eV for Ge on Te (−, spin 1/2), 3.91 eV for Mg on Te (2−), 2.41 eV for the Ge vacancy (−, spin 3/2), 2.49 eV for interstitial Te (−, spin 1/2), 3.68 eV for Cu on Te (−) and 3.90 eV for Mg on Te (−, spin 1/2). Where a defect costs more at a greater charge, by these energies it never takes that charge with the Fermi level in the gap. Cu on Mg (−) has 4 Te at 2.60 Å, where Mg had 4 Te at 2.79 Å.", "The Te vacancy (2+), the Te vacancy (+), interstitial Ge (4+), interstitial Ge (3+), Te on Cu (2+), Te on Mg (4+), Te on Mg (3+), Te on Ge (2+), Te on Ge (+), Cu on Te (3+), Cu on Te (2+), Mg on Te (4+) and Mg on Te (3+) are left out, since each doesn't hold that charge here, and takes electrons from the valence band or from distant atoms. The Te vacancy (2−), the Te vacancy (−), Mg on Te (4−) and Mg on Te (3−) are left out, since each doesn't hold that charge here, and gives electrons to the conduction band or to distant atoms. Whether a defect holds a charge was tested only in PBEsol or r²SCAN, so a state that is left out might be held with the Fermi level between r²SCAN's band edge and HSE06's. The p-type limit lies beyond r²SCAN's own band edge, so such a state could pin the Fermi level sooner. A hole or an electron in a wide orbital that is made of a band's own states is taken to move with that band's edge from r²SCAN to HSE06. The formation energies above include that change, which is 0.82 eV for Te on Mg (2+), 0.82 eV for Cu on Te (+), 0.21 eV for the Ge vacancy (4−), 0.41 eV for the Ge vacancy (2−, spin 1), 0.82 eV for the Ge vacancy (−, spin 3/2), 0.10 eV for interstitial Te (−, spin 1/2), 0.10 eV for interstitial Te (3−, spin 1/2), 0.82 eV for Cu on Te (−) and 0.41 eV for Mg on Ge (−, spin 1/2)."]}, "run_times": {"this_property": ["Our DFT code, r²SCAN single point, 2 runs (8 atoms): 12 s (75 k-points) and 17 s (200 k-points) on 4 vCPUs (Intel Xeon 6975P-C).", "Our DFT code, r²SCAN single point with band energies, 3 runs (8 atoms): from 18 s (75 k-points, bands at 4 k-points) to 72 s (5×5×5 k-mesh, bands at 70 k-points) on 4 vCPUs, summing to 1.9 min.", "Our DFT code, HSE06 single point with band energies (8 atoms, 75 k-points, bands at 2 k-points): 58 s on 16 vCPUs (AMD EPYC).", "Our DFT code, HSE06 single point (8 atoms, 75 k-points): 30 s on 16 vCPUs (AMD EPYC).", "Our DFT code, r²SCAN DFPT permittivity and Born charges with their ground state (8 atoms, 32 k-points): 7.1 min on 4 vCPUs (Intel Xeon 6975P-C).", "Our DFT code, r²SCAN DFPT Γ-point phonons with their ground state (8 atoms, 32 k-points): 16 min on 4 vCPUs (AMD EPYC 9R45).", "pydefect, finite-size charge corrections, 117 runs: 2 to 3 s each on 4 vCPUs (AMD EPYC), summing to 4.8 min.", "Its runs, timed or not, include those on the perfect crystal, and any on an element, but not those behind its hull of competing phases."]}}